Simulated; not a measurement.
{"formula": "Na6Hf2O7", "space_group": "P-1", "property": "Bader charges", "method": {"name": "r²SCAN, with Bader's analysis of the density", "program": "our DFT code", "known_error": "In our tests on over 100 crystals, our DFT code's and VASP's mean charges of an element differed by 0.01 e in the median, and by about 0.3 e at most, in perchlorates, where our DFT code's match a calculation with all the electrons."}, "notes": ["A Bader charge is not an oxidation state: in a salt it's usually smaller, and in an alloy it also counts how the atoms share the space.", "Our own script averages the atoms' charges, and gives any maximum of the density on a bond between two like atoms of a non-metal or metalloid to those atoms.", "The values leave out spin–orbit coupling.", "The remaining notes are on the crystal's structure and ground state.", "The gap in r²SCAN is typically 20 to 30% too narrow, by our tests."], "structure": {"cell": {"a": 5.571, "b": 5.673, "c": 6.534, "alpha": 87.37, "beta": 73.78, "gamma": 77.11}, "sites": [["Na", "2i", 0.2493, 0.5881, 0.4376], ["Na", "2i", 0.2779, 0.1184, 0.1754], ["Na", "2i", 0.2998, 0.1521, 0.685], ["Hf", "2i", 0.2417, 0.6446, 0.9312], ["O", "1a", 0, 0, 0], ["O", "2i", 0.004, 0.5045, 0.7887], ["O", "2i", 0.4432, 0.7559, 0.6545], ["O", "2i", 0.4813, 0.7022, 0.1111]], "relaxed_in": "r²SCAN", "starting_structure": "a calculated one from the Open Quantum Materials Database"}, "values": {"mean_charges_e": {"Na": 0.85, "Hf": 2.63, "O": -1.48}, "mean_basin_volumes_Å3": {"Na": 8.6, "Hf": 10.3, "O": 16.9}}, "ground_state": {"method": "r²SCAN", "program": "our DFT code", "energy_above_hull_meV_per_atom": 12, "magnetic_order": "none"}, "run_times": {"this_property": ["Our DFT code, r²SCAN single point with Bader charges (15 atoms, 240 k-points): 14 s on 16 vCPUs (AMD EPYC)."]}}